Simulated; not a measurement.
{"formula": "RbMnF3", "space_group": "Pm-3m", "property": "relaxed structure and ground state", "method": {"name": "r²SCAN+D3", "program": "dft", "in_general": "The crystal is relaxed with density functional theory in a plane-wave PAW code, using r²SCAN+D3, with spin. That is r²SCAN, a meta-GGA functional, with the D3(BJ) correction for dispersion forces. DFT starts from a learned potential's guess (PET-MAD or PET-OMat) where that lies near the starting structure, and from the starting structure too where the guess goes far. A few collinear magnetic orders are tried wherever a moment survives, and the relaxation keeps the starting symmetry unless such an order lowers it. All this is at 0 K, for perfectly ordered crystals, without zero-point energy, spin–orbit coupling or a Hubbard U. D3 adds an attraction between pairs of atoms, whose strength goes by their elements and their numbers of neighbours. It is used with Becke–Johnson damping and without its three-body term. D4 has one, but its pair terms differ too, since they depend on charges and have other fitted numbers. In the binding between layers, chains or molecules, that difference outweighed the triples in about half of 38 crystals that we compared. For some elements the pairs' strength can change abruptly with the number of neighbours, which put steps of up to 75 meV per atom in the energies of their measured crystals as we scaled the cells. Such steps turned up with Cr, Mn, Fe, Co, Ni, Ge, Mo, Tc, Ru, Pd, In, Sn, W, Re, Tl and Pb, though seldom with some of them."}, "notes": ["The dispersion term of r²SCAN+D3 can change abruptly with an atom's number of neighbours. As we scaled measured crystals' cells, this put steps of up to 75 meV per atom in the energies of some with Mn. We didn't check this crystal or its elements' references for such a step. One could make its cell and energy wrong."], "values": {"volume_Å3_per_atom": 15.04, "density_g_per_cm3": 4.36, "formation_energy_eV_per_atom": -3.031, "band_gap_eV": 3.72, "least_direct_gap_eV": 3.83, "magnetic_order": "antiferromagnetic", "net_spin_moment_μB_per_formula_unit": 0.0, "largest_atomic_spin_moment_μB": 4.21}, "structure": {"cell": {"a": 4.221}, "sites": [["Rb", "1a", 0, 0, 0], ["Mn", "1b", 0.5, 0.5, 0.5], ["F", "3c", 0, 0.5, 0.5]], "relaxed_in": "r²SCAN+D3", "starting_structure": "a calculated one from the Materials Project", "before_relaxation": {"space_group": "Pm-3m", "cell": {"a": 4.232}, "sites": [["Rb", "1a", 0, 0, 0], ["Mn", "1b", 0.5, 0.5, 0.5], ["F", "3c", 0, 0.5, 0.5]]}}, "notes_on_the_results": {"notes": ["Relaxed RbMnF₃: space group Pm-3m, 5 atoms in the primitive cell, 15.04 Å³ per atom, 4.36 g/cm³", "Neighbours: Rb has 12 F at 2.98 Å [RbF₁₂ cuboctahedron]. Mn has 6 F at 2.11 Å [MnF₆ octahedron]. F has 2 Mn at 2.11 Å (180° apart) and 4 Rb at 2.98 Å. The shortest Rb–Mn distance is 3.66 Å.", "Formation energy: −3.031 eV per atom, from bcc Rb (space group Im-3m), antiferromagnetic δ-Mn (space group Im-3m, not its usual form) and F₂ molecules.", "Magnetism: antiferromagnetic, with no net moment. Spins are opposed in all of the Mn–Mn pairs at 4.22 Å and in none at 5.97 Å. The spins form alternating (111) layers, 2.4 Å apart. The pairs that F bridges at over 140° are Mn–F–Mn at 4.22 Å (180°), all opposed. The moments within atomic spheres, whose radii are about 0.4 of each atom's shortest bond and so grow with it, are Mn ±4.21 μB.", "This is the lowest state found from four collinear starts. On the structure relaxed from parallel spins, rougher runs with fewer k-points give the states these energies in meV per Mn, by the share of Mn–Mn pairs that are opposed: this order (all at 4.22 Å), −48; 2/3 at 4.22 Å, −33; 1/3 at 4.22 Å, −17.2; parallel, 0. With the full k-points, and relaxed only where that promised a gain, this state lies 48 meV per Mn below parallel spins. This order promised next to none, so its structure is the one to which the parallel start relaxed.", "Band gap (r²SCAN+D3): 3.72 eV, indirect. The least direct gap is 3.83 eV. That is in the zone of the magnetic cell, which is twice as large as the crystal's primitive cell and folds its bands."]}, "run_times": {"this_calculation": ["r²SCAN+D3 single point, 9 runs (spin-polarised): from 2 s (5 atoms, 108 k-points) to 23 s (10 atoms, 7×7×7 k-mesh) on 4 vCPUs, summing to 46 s.", "r²SCAN+D3 relaxation (5 atoms, 108 k-points, spin-polarised, 5 steps): 8 s on 4 vCPUs (AMD EPYC).", "r²SCAN+D3 single point with band energies, 2 runs (10 atoms, 7×7×7 k-mesh, spin-polarised): 11 s (bands at 12 k-points) and 13 s (bands at 33 k-points) on 4 vCPUs (AMD EPYC).", "s-dftd3, D3 dispersion energies at several volumes (5 atoms): 1 s on 4 vCPUs (AMD EPYC).", "Together these used 5.3 vCPU-minutes."]}}